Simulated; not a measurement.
{"series": "Exchange of OtBu in Ge(OtBu)4 with a co-reactant, in the gas", "what_changes": "the co-reactant", "about": "These values are gathered from the members' own records, and the series may have further members that aren't given here. A pair of members is compared in the methods that have both. The methods disagree on it if two put it in opposite orders, each by more than any stated margin, and it's otherwise too close to tell if one is within that margin. Signs are counted likewise. A percentage is null where the mean size is within the margin. Agreement between methods doesn't show that they're right.", "quantities": [{"quantity": "the reaction's enthalpy at 298 K, in kJ/mol", "methods_and_checks": ["Single points, in Gaussian bases, on PBE0-D3(BJ) structures, with shared vibrational and spin–orbit terms. CCSD(T) is in a triple-zeta basis, with MP2's correction to quadruple zeta. A member may never have been made. The check that follows covers only the members that are marked as within it. On 30 measured exchange enthalpies (nearly all the mean, per ligand, of replacing all of a centre's halides, methyls or hydrides with HF or water), ωB97M-V is off by a mean of 5 kJ/mol (11%), and passes the marks that were set beforehand."], "members": [{"member": "HF, which leaves F on the centre and gives H–OtBu", "ωB97M-V": -18.4, "PBE0-D3(BJ)": -21.1, "r²SCAN-D4": -27.3, "ωB97M(2)": -19.3}, {"member": "NH3, which leaves NH2 on the centre and gives H–OtBu", "ωB97M-V": 36.2, "PBE0-D3(BJ)": 30.1, "r²SCAN-D4": 35.0, "ωB97M(2)": 36.2}, {"member": "H2O, which leaves OH on the centre and gives H–OtBu", "ωB97M-V": 10.7, "PBE0-D3(BJ)": 6.6, "r²SCAN-D4": 5.5, "ωB97M(2)": 9.3}, {"member": "H2S, which leaves SH on the centre and gives H–OtBu", "ωB97M-V": 8.9, "PBE0-D3(BJ)": -4.0, "r²SCAN-D4": 3.9, "ωB97M(2)": 7.6}], "agreement": {"margin": 4.0, "all methods": {"on_each_member's_sign": {"agree": 3, "disagree": 0, "too_close_to_tell": 1}, "on_each_pair's_order": {"agree": 5, "disagree": 0, "too_close_to_tell": 1}}, "PBE0-D3(BJ) against ωB97M-V": {"on_each_member's_sign": {"agree": 3, "disagree": 0, "too_close_to_tell": 1}, "on_each_pair's_order": {"agree": 5, "disagree": 0, "too_close_to_tell": 1}, "mean_difference": -6.45, "mean_absolute_difference_as_percent_of_the_mean_size": 34.8, "mean_absolute_difference_in_changes_between_members_as_percent_of_their_mean_size": 19.7}, "r²SCAN-D4 against ωB97M-V": {"on_each_member's_sign": {"agree": 3, "disagree": 0, "too_close_to_tell": 1}, "on_each_pair's_order": {"agree": 5, "disagree": 0, "too_close_to_tell": 1}, "mean_difference": -5.08, "mean_absolute_difference_as_percent_of_the_mean_size": 27.4, "mean_absolute_difference_in_changes_between_members_as_percent_of_their_mean_size": 14.1}, "ωB97M(2) against ωB97M-V": {"on_each_member's_sign": {"agree": 4, "disagree": 0}, "on_each_pair's_order": {"agree": 5, "disagree": 0, "too_close_to_tell": 1}, "mean_difference": -0.9, "mean_absolute_difference_as_percent_of_the_mean_size": 4.9, "mean_absolute_difference_in_changes_between_members_as_percent_of_their_mean_size": 2.8}}}, {"quantity": "the saddle point's enthalpy over the separate reactants at 298 K, in kJ/mol", "methods_and_checks": ["Single points, in Gaussian bases, on PBE0-D3(BJ) structures, with shared vibrational and spin–orbit terms. CCSD(T) is in a triple-zeta basis, with MP2's correction to quadruple zeta. A member may never have been made. The check that follows covers only the members that are marked as within it. A check on 9 measured activation energies (of β-hydride elimination from alkyls of B, Al and Ga, and of the decay of SiH4, Si2H6 and GeH4) missed its marks, as only 5 gave a saddle in PBE0. With ωB97M-V added for such saddles, 9 of the same cases give one, and ωB97M-V is off by a mean of 10 kJ/mol (6.3%), and most on Si2H6, whose saddle lies under its products. Its changes between like molecules are 83% off, and too few are clear for a verdict. Any complex of the two reactants isn't calculated here. Where a Lewis acid meets a base such as NH3 or H2O, the barrier from their complex can be higher by 100 kJ/mol or more."], "members": [{"member": "HF, which leaves F on the centre and gives H–OtBu", "ωB97M-V": 37.2, "PBE0-D3(BJ)": 37.9, "r²SCAN-D4": 24.3, "ωB97M(2)": 43.0}, {"member": "NH3, which leaves NH2 on the centre and gives H–OtBu", "ωB97M-V": 111.3, "PBE0-D3(BJ)": 100.2, "r²SCAN-D4": 97.8, "ωB97M(2)": 114.8}, {"member": "H2O, which leaves OH on the centre and gives H–OtBu", "ωB97M-V": 82.5, "PBE0-D3(BJ)": 78.2, "r²SCAN-D4": 68.4, "ωB97M(2)": 86.7}, {"member": "H2S, which leaves SH on the centre and gives H–OtBu", "ωB97M-V": 105.1, "PBE0-D3(BJ)": 90.6, "r²SCAN-D4": 90.8, "ωB97M(2)": 109.7}], "agreement": {"margin": 4.0, "all methods": {"on_each_member's_sign": {"agree": 4, "disagree": 0}, "on_each_pair's_order": {"agree": 6, "disagree": 0}}, "PBE0-D3(BJ) against ωB97M-V": {"on_each_member's_sign": {"agree": 4, "disagree": 0}, "on_each_pair's_order": {"agree": 6, "disagree": 0}, "mean_difference": -7.3, "mean_absolute_difference_as_percent_of_the_mean_size": 9.1, "mean_absolute_difference_in_changes_between_members_as_percent_of_their_mean_size": 21.4}, "r²SCAN-D4 against ωB97M-V": {"on_each_member's_sign": {"agree": 4, "disagree": 0}, "on_each_pair's_order": {"agree": 6, "disagree": 0}, "mean_difference": -13.7, "mean_absolute_difference_as_percent_of_the_mean_size": 16.3, "mean_absolute_difference_in_changes_between_members_as_percent_of_their_mean_size": 2.0}, "ωB97M(2) against ωB97M-V": {"on_each_member's_sign": {"agree": 4, "disagree": 0}, "on_each_pair's_order": {"agree": 6, "disagree": 0}, "mean_difference": 4.53, "mean_absolute_difference_as_percent_of_the_mean_size": 5.4, "mean_absolute_difference_in_changes_between_members_as_percent_of_their_mean_size": 3.0}}}]}